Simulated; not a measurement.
{"formula": "Ca2LaSbO6", "space_group": "R-3", "property": "refractive index and optical absorption", "method": {"name": "r²SCAN by independent particles, moved to HSE06's gap, without excitons, local fields, phonons or spin–orbit coupling", "program": "dft", "known_error": "In our tests on 54 crystals with direct gaps over 1.2 eV, it missed the refractive index measured below the gap by 3% on average, while Abbe numbers were about a quarter too high, and absorption near the edge was often only half the measured."}, "notes": ["If p, d or f levels of Sb form a band edge, spin–orbit coupling mixes them, which can brighten a weak or forbidden transition, though not one that parity forbids. r²SCAN misplaces the f levels of La, so the transitions from or to them are unreliable.", "Coordinates of k are in the reciprocal axes of the conventional cell.", "The remaining notes are on the crystal's structure and ground state.", "The gap in r²SCAN is typically 20 to 30% too narrow, by our tests."], "structure": {"cell": {"a": 5.932, "c": 14.24}, "sites": [["Ca", "6c", 0, 0, 0.2784], ["La", "3a", 0, 0, 0], ["Sb", "3b", 0, 0, 0.5], ["O", "18f", 0.0506, 0.4099, 0.2504]], "relaxed_in": "r²SCAN", "starting_structure": "a guess, made by putting other elements into a structure that a learned potential had relaxed, and scaling its cell"}, "values": {"refractive_index_at_long_wavelengths": 1.87, "electronic_permittivity": 3.5, "refractive_index_at_589_nm": 1.9, "refractive_index_at_589_nm_by_polarisation": {"across c": 1.91, "along c": 1.87}, "birefringence_at_long_wavelengths": 0.037, "birefringence_at_589_nm": 0.039, "abbe_number": 43, "onset_of_direct_absorption_at_1_per_μm_eV": 6.05, "onset_above_band_gap_eV": 0.41, "onset_of_direct_absorption_at_10_per_μm_eV": 6.22, "direct_absorption_at_589_nm_per_μm": 0, "efficiency_of_an_ideal_solar_cell_0.5_μm_thick_by_direct_absorption_percent": 0.0}, "ground_state": {"method": "r²SCAN", "program": "dft", "energy_above_hull_meV_per_atom": 83, "magnetic_order": "none"}, "notes_on_the_results": {"notes": ["Every transition is moved up by 1.02 eV, which makes the least direct gap 6.00 eV, as in HSE06. The band gap in HSE06 is 5.64 eV, and without phonons nothing is absorbed between the two.", "The transition across r²SCAN's least direct gap, at a point near k = (0, 0, 0.14), is weak: its Kane energy 2|p|²/m is 0.33 eV, as a mean over polarisations (0.00 across c and 0.98 along c). The first transition at that point whose mean Kane energy is 1 eV or more lies 0.19 eV higher.", "The polarisations' onsets lie close together: their spread, from where one reaches 1 per μm to where all do, is 0.02 eV.", "Up to 13 eV, the mean ε₂, smoothed by 0.1 eV, has peaks of 4.9 at 8.3 eV, 5.2 at 9.5 eV and 4.0 at 11.3 eV.", "The onsets share the error of HSE06's gap. In our tests on crystals other than halides to which it gave 4 to 6 eV, HSE06 missed 14 measured band gaps by 0.4 eV on average, nearly always too narrow, and 28 edges of absorption by as much, either way.", "The remaining notes are on the crystal's structure and ground state.", "The crystal lies 83 meV per atom above another structure of this formula, one from the Materials Project in space group Pc."]}, "run_times": {"this_property": ["HSE06 single point with band energies (10 atoms, 50 k-points, bands at 4 k-points): 13 s on 16 vCPUs (AMD EPYC).", "r²SCAN single point with independent-particle optics (10 atoms, 5×5×5 k-mesh, 95 bands, k·p interpolation between the k-points): 45 s on 4 vCPUs (Intel Xeon).", "r²SCAN single point with independent-particle optics (10 atoms, 5×5×5 k-mesh, 1 k-point for the optics, 42 empty bands): 12 s on 4 vCPUs (Intel Xeon).", "Together these used 7.3 vCPU-minutes."]}}